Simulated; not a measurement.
{"formula": "Ba2CuUS5", "space_group": "Cmc2_1", "property": "effective masses", "method": {"name": "r²SCAN+rVV10 without spin–orbit coupling or phonons, as the bare bands' conductivity masses, averaged over each edge's carriers at 300 K", "program": "The DFT code and BoltzTraP2 26.3.1"}, "notes": ["A carrier's mass is the harmonic mean over directions.", "The distance to the next band is the least at one k-point, among the states within 0.1 eV of the edge.", "The moments are held in their order, which a real crystal may have lost at 300 K. Another order, even of nearly the same energy, can halve or double a heavy mass.", "Values are capped at 50 mₑ. A heavier mass is only rough, and the interpolation's noise can make it far too light.", "In reality an actinide's 5f bands are much changed by spin–orbit coupling and by correlation, which are left out, so the figures for any edge that is made of them are only a rough guide.", "The remaining notes are on the crystal's structure and ground state.", "A partly filled 5f shell has several states in r²SCAN, and a calculation can end in one that is up to 0.1 eV per atom above the lowest, with another gap and another ranking of the magnetic orders.", "The ground state's moments on uranium are the spins alone, without the orbital moments that spin–orbit coupling brings. The real moments on uranium, and their order, may be quite different, or they may vanish.", "r²SCAN puts the filled 5f levels of uranium too high and the empty ones too low, so the real gap may be much wider than r²SCAN's.", "The ground state's band edges weren't searched for again with spin–orbit coupling, so its gap with that may be too wide. The ground state's two gaps alone don't show whether spin–orbit coupling has inverted the bands.", "r²SCAN+rVV10 can choose the wrong magnetic order, or give one to a crystal that really has none."], "caution": "Some of these results are doubtful; see the notes after them.", "values": {"electron_mass_mₑ": 11, "electron_masses_by_direction_mₑ": {"along a": 5.6, "along c": 12, "along b": "over 50"}, "electron_density_of_states_mass_mₑ": 9.3, "effective_density_of_conduction_states_at_300_K_per_cm3": 7.1e+20, "distance_to_the_next_conduction_band_of_its_spin_eV": 0.0, "hole_mass_mₑ": 1.5, "hole_masses_by_direction_mₑ": {"along a": 0.99, "along c": 1.0, "along b": "over 50"}, "hole_density_of_states_mass_mₑ": 2.6, "effective_density_of_valence_states_at_300_K_per_cm3": 1.1e+20, "distance_to_the_next_valence_band_of_its_spin_eV": 0.12}, "structure": {"cell": {"a": 4.103, "b": 17.442, "c": 12.753}, "sites": [["Ba", "4a", 0, 0.1133, 0], ["Ba", "4a", 0, 0.1171, 0.361], ["Cu", "4a", 0, 0.4355, 0.2676], ["U", "4a", 0, 0.1935, 0.6735], ["S", "4a", 0, 0.0481, 0.6772], ["S", "4a", 0, 0.3004, 0.0358], ["S", "4a", 0, 0.3057, 0.3126], ["S", "4a", 0, 0.3409, 0.6794], ["S", "4a", 0, 0.4999, 0.4218]], "relaxed_in": "r²SCAN+rVV10", "starting_structure": "a calculated one from the Alexandria database"}, "ground_state": {"method": "r²SCAN+rVV10", "program": "dft", "energy_above_hull_meV_per_atom": 7, "magnetic_order": "antiferromagnetic"}, "notes_on_the_results": {"notes": ["Spin–orbit coupling, which is left out, takes much of r²SCAN+rVV10's gap, so the real masses may be far from these, and even several times lighter.", "Electrons: 5.57 mₑ along a, 11.8 along c and 640 along b, with a harmonic mean of 11.3. Their density-of-states mass, with all bands and valleys, is 9.31 mₑ. At the edge's own wavevector, the next band of its spin lies 0.07 eV higher. Among the states within 0.1 eV of the edge, that vertical distance falls to zero.", "Holes: 0.99 mₑ along a, 1.03 along c and over 280 along b, with a harmonic mean of 1.51. Their density-of-states mass, with all bands and valleys, is 2.64 mₑ. At the edge's own wavevector, the next band of its spin lies 0.22 eV lower. Among the states within 0.1 eV of the edge, that vertical distance falls to about 0.12 eV.", "The gap of these bands, 0.20 eV, is well under HSE06's, 1.09, so their edges may be other states than the real ones, or have other shapes.", "The magnetic cell is twice as large as the crystal's primitive cell. That folds the bands, so the next band can be the same one, brought from another wavevector."], "on_the_method": {"known_error": "We have no test on magnets or on bands as narrow as its electrons', whose masses depend strongly on the functional, and whose real carriers often hop as small polarons."}}, "run_times": {"this_property": ["r²SCAN+rVV10 single point with band energies, 8 runs (36 atoms, 96 k-points, spin-polarised): from 2.8 min (bands at 2 k-points) to 13 min (bands at 256 k-points) on 16 vCPUs, summing to 58 min.", "BoltzTraP2, band interpolation and Boltzmann transport (36 atoms, 16 bands, 412 irreducible k-points): 6 s on 4 vCPUs (AMD EPYC).", "Together these used 16 vCPU-hours."]}}